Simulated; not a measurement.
{"formula": "Rh12GaB6", "space_group": "Im-3", "property": "magnetic ground state among collinear orders", "method": {"name": "r²SCAN", "program": "dft", "known_error": "On metals with no moment on V to Ni or in an f shell in our tests, it told rightly whether a magnet has a net moment or is an antiferromagnet in 4 of 7, gave moments to 7 of 18 that have no magnetic order, and made weak magnets' moments several times too large. Its competing phases and elements may have used any of our builds. Put on one zero, their energies agreed within 0.13 meV per atom in nine of ten, but about one magnetic run in fifty ended in another state."}, "notes": ["The moments are spins alone, and a site's is that within a sphere whose radius is about 0.4 of its atom's shortest bond.", "The polarisation is averaged over about 0.1 eV."], "caution": "Some of these results are doubtful; see the notes after them.", "values": {"magnetic_order": "ferromagnetic", "kind_of_order_is_decided_in_this_method": false, "net_moment_μB_per_formula_unit": 2.26, "magnetisation_T": 0.12, "site_moments_μB": {"Rh": 0.18}, "spin_polarisation_at_fermi_level_percent": 2, "list_of_orders": [{"order": "parallel spins", "energy_meV_per_magnetic_atom": 0}, {"order": "no moments", "energy_meV_per_magnetic_atom": 2.8}]}, "structure": {"cell": {"a": 7.58}, "sites": [["Rh", "24g", 0, 0.1823, 0.3079], ["Ga", "2a", 0, 0, 0], ["B", "12e", 0.1199, 0, 0.5]], "relaxed_in": "r²SCAN", "starting_structure": "a calculated one from the Alexandria database"}, "ground_state": {"method": "r²SCAN", "program": "dft", "energy_above_hull_meV_per_atom": 33}, "notes_on_the_results": {"notes": ["By their coarse meshes of k-points, the list's energies can be several meV off.", "The magnetic order is undecided, since the lowest states are too close to rank with confidence. One of them has no moments, and the values are for another. DFT often gives a metal weak moments that the real one lacks, so this one's may not be real.", "This is the lowest state found from 27 collinear starts. The list's distances and energies, per Rh, are from rougher runs with fewer k-points, on the structure relaxed from parallel spins. With the full k-points, and relaxed only where that promised a gain, the best other state lies 2.9 meV per Rh higher."]}}